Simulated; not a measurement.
{"material": "amorphous Al₀.₅Ca₀.₅O₀.₇₆N₀.₃₃ on GaN", "family": "amorphous insulators on GaN and silicon carbide", "design": {"channel": "GaN", "host": "Ca", "guest": "Al", "share": 0.5, "nitrogen": 0.3}, "what": "one cell of amorphous Al₀.₅Ca₀.₅O₀.₇₆N₀.₃₃", "formula": "Al29Ca29N19O44", "method": "Quenched from the melt with the learned potential PET-MAD, which also gave the vibrations, and relaxed with its cell in r²SCAN (our DFT code). The gap with vibrations is from one snapshot, so its difference from the gap at rest is noisy. A gap is at Γ. It passes over one filled level for every 20 anions, and up to as many empty ones that are spread over fewer than ten atoms. Our DFT code is version 0.2.0, and VASP is version 6.6.1, in our patched build r10. PET-MAD gives forces in two ways, as the gradient of its energy and by a quicker direct prediction, which needn't agree with it. This cell was quenched with the gradient, and the glasses in the method's own check against measurements with the direct forces. The optical permittivity is from r²SCAN in VASP.", "check_against_measurements": {"summary": "Barriers for holes were compared with 18 photoemission values from three groups, mostly of simple oxides on GaN. A change of insulator within one group's values was 0.63 eV off, against 1.03 eV for predicting no change, but among the metal oxides alone it was hardly better than predicting no change. Barriers for electrons failed the same check (1.6 eV off, no better than no change), and oxynitrides, the interface's own dipole and the other properties are unchecked.", "properties": {"barrier for holes": {"bar": "missed, with an error in a change of 0.63 eV, where 0.5 was allowed and predicting no change gives 1.03", "least_change_taken_as_resolved": "0.65 eV"}}, "failed": {"barrier for electrons": "an error in a change of 1.63 eV, against a bar of 0.50 and 1.60 for predicting no change"}}, "known_limit": "Against 12 measured cases on GaN and SiC, ten of this method's conduction edges were within about 0.8 eV, as often high as low. MgO's was about 3 eV too low, and that of an oxide of Al and Ti 1.5 eV too high. So a change in the barrier for electrons between insulators was no better than predicting none.", "caveats": ["By our own rule, a cell is partly crystallised if its cations' strongest Bragg peak is over half a perfect crystal's. Glassy ones have 0.15 to 0.4 of it, and some lie between.", "The hybrid's gaps of these glasses can miss those of real films by about 2 eV either way. Silica's is 9.9 eV against a measured 8.9 (Afanas'ev and Stesmans, 2000), and MgO's barriers on GaN are 2.3 eV for holes and 0.1 for electrons, against a measured 1.2 and 2.8 (Supardan and colleagues, 2019)."], "quench_ps": 13.8, "partly_crystallised": false, "density_g_cm3": 2.943, "optical_permittivity_zz": 3.455, "gap_ev": {"r2scan": 2.662, "hse06": 3.458, "dielectric_dependent_pbe0": 4.491, "dielectric_dependent_pbe0_with_vibrations": 4.265}, "cations": {"Al": {"anions_around": 3.966, "median_bond_angstrom": 1.817}, "Ca": {"anions_around": 5.552, "median_bond_angstrom": 2.405}}, "largest_force_left_ev_angstrom": 0.021, "structure_from_learned_potential": {"lattice_angstrom": [[11.804, 0.0, 0.0], [0.0, 11.804, 0.0], [0.0, 0.0, 11.804]], "sites_fractional": [["Ca", 0.0531, 0.729, 0.3784], ["Al", 0.338, 0.0717, 0.4367], ["Ca", 0.9652, 0.6405, 0.9188], ["Al", 0.1046, 0.7438, 0.1145], ["Ca", 0.9745, 0.9026, 0.6912], ["O", 0.7635, 0.9124, 0.2441], ["O", 0.3013, 0.6742, 0.6129], ["O", 0.7688, 0.9019, 0.9733], ["Ca", 0.8169, 0.082, 0.3611], ["Al", 0.1728, 0.7702, 0.8631], ["N", 0.9598, 0.3648, 0.8095], ["Al", 0.9276, 0.1411, 0.1494], ["O", 0.5193, 0.2833, 0.0367], ["N", 0.5455, 0.1939, 0.6903], ["Ca", 0.7898, 0.5901, 0.207], ["Al", 0.8165, 0.622, 0.6982], ["O", 0.9751, 0.2389, 0.0483], ["Al", 0.2338, 0.2397, 0.5476], ["N", 0.7253, 0.9427, 0.717], ["Ca", 0.1034, 0.6592, 0.6383], ["N", 0.5022, 0.4148, 0.2903], ["N", 0.2305, 0.0694, 0.5502], ["N", 0.7057, 0.1348, 0.9185], ["Ca", 0.1433, 0.3075, 0.1204], ["O", 0.3768, 0.9941, 0.0726], ["N", 0.0998, 0.2905, 0.4844], ["Ca", 0.2894, 0.5733, 0.0001], ["O", 0.5593, 0.358, 0.5054], ["Ca", 0.6454, 0.5378, 0.9511], ["N", 0.2081, 0.6397, 0.1682], ["O", 0.7952, 0.181, 0.6942], ["Ca", 0.4481, 0.8782, 0.9255], ["Al", 0.6658, 0.285, 0.9881], ["O", 0.7298, 0.391, 0.0861], ["O", 0.082, 0.476, 0.0388], ["O", 0.3616, 0.0424, 0.842], ["O", 0.0677, 0.5585, 0.4827], ["O", 0.9246, 0.7217, 0.6915], ["Al", 0.7716, 0.999, 0.8594], ["Ca", 0.4635, 0.0219, 0.6774], ["O", 0.5741, 0.8324, 0.0692], ["Ca", 0.6243, 0.5067, 0.5932], ["Ca", 0.2002, 0.0774, 0.7489], ["Al", 0.0148, 0.2828, 0.3513], ["Al", 0.3716, 0.5553, 0.5555], ["Ca", 0.9078, 0.1942, 0.8713], ["Al", 0.6686, 0.2172, 0.778], ["Al", 0.41, 0.9564, 0.2128], ["Ca", 0.1482, 0.4124, 0.8089], ["O", 0.312, 0.7512, 0.9106], ["O", 0.5342, 0.0328, 0.263], ["Ca", 0.8837, 0.502, 0.4475], ["O", 0.6969, 0.6992, 0.6452], ["Al", 0.3012, 0.0716, 0.9728], ["O", 0.2929, 0.2032, 0.0396], ["N", 0.3, 0.4369, 0.4848], ["Al", 0.7504, 0.0626, 0.6094], ["Al", 0.5739, 0.9972, 0.4103], ["O", 0.1369, 0.6232, 0.8271], ["O", 0.3308, 0.4021, 0.8906], ["O", 0.4908, 0.8408, 0.7129], ["O", 0.4953, 0.5871, 0.4645], ["Al", 0.3776, 0.3206, 0.0023], ["Al", 0.4474, 0.4748, 0.1635], ["O", 0.1304, 0.8439, 0.2235], ["Al", 0.2647, 0.7537, 0.2592], ["Al", 0.4294, 0.3689, 0.4259], ["N", 0.3999, 0.2134, 0.4486], ["O", 0.3289, 0.3969, 0.1232], ["O", 0.1552, 0.8644, 0.7469], ["Ca", 0.1496, 0.024, 0.1779], ["Ca", 0.9088, 0.4035, 0.0077], ["O", 0.8792, 0.0182, 0.538], ["Ca", 0.4161, 0.3379, 0.7289], ["O", 0.1561, 0.04, 0.9554], ["Al", 0.8191, 0.4254, 0.7781], ["Al", 0.5811, 0.5467, 0.3445], ["N", 0.4039, 0.8068, 0.2307], ["Ca", 0.4608, 0.7691, 0.4214], ["Ca", 0.8163, 0.818, 0.5333], ["Ca", 0.2432, 0.8566, 0.5629], ["O", 0.8724, 0.3014, 0.4018], ["Al", 0.5524, 0.2138, 0.537], ["O", 0.7749, 0.6804, 0.0433], ["Al", 0.6364, 0.8114, 0.7283], ["Al", 0.0909, 0.536, 0.1792], ["O", 0.7832, 0.1567, 0.1893], ["Al", 0.1495, 0.4391, 0.4341], ["N", 0.6144, 0.6825, 0.2698], ["Al", 0.7107, 0.7938, 0.3196], ["O", 0.308, 0.0466, 0.2886], ["O", 0.4386, 0.964, 0.4738], ["N", 0.6909, 0.3594, 0.8479], ["O", 0.2373, 0.2661, 0.6967], ["Al", 0.0298, 0.9607, 0.9597], ["O", 0.2524, 0.7533, 0.4045], ["O", 0.9845, 0.6544, 0.1641], ["Ca", 0.06, 0.0401, 0.4574], ["O", 0.8408, 0.7238, 0.3654], ["O", 0.6436, 0.8646, 0.4341], ["O", 0.72, 0.495, 0.3591], ["N", 0.0772, 0.4196, 0.2836], ["Ca", 0.426, 0.21, 0.2238], ["N", 0.6553, 0.1055, 0.4833], ["O", 0.4533, 0.5151, 0.6782], ["N", 0.0218, 0.1437, 0.2762], ["Al", 0.5129, 0.7208, 0.1562], ["O", 0.966, 0.0056, 0.0886], ["O", 0.9347, 0.0065, 0.8499], ["Al", 0.6851, 0.7812, 0.9848], ["O", 0.616, 0.7379, 0.8618], ["Ca", 0.7114, 0.3229, 0.283], ["O", 0.0511, 0.8505, 0.5192], ["Ca", 0.8837, 0.8366, 0.1266], ["Ca", 0.4135, 0.6753, 0.7652], ["Ca", 0.9258, 0.2983, 0.6002], ["Ca", 0.6703, 0.0191, 0.1114], ["N", 0.8186, 0.4805, 0.6298], ["O", 0.8103, 0.5672, 0.8406], ["N", 0.0629, 0.8069, 0.9777], ["N", 0.483, 0.5895, 0.0721]]}, "structure_after_r2scan": {"lattice_angstrom": [[11.64, 0.081, 0.108], [0.081, 11.88, 0.042], [0.108, 0.042, 11.894]], "sites_fractional": [["Ca", 0.0513, 0.7227, 0.3783], ["Al", 0.3342, 0.0718, 0.4379], ["Ca", 0.9471, 0.6661, 0.9037], ["Al", 0.1051, 0.7381, 0.1126], ["Ca", 0.9713, 0.9014, 0.6908], ["O", 0.76, 0.915, 0.2403], ["O", 0.299, 0.6759, 0.6112], ["O", 0.7713, 0.905, 0.9713], ["Ca", 0.8155, 0.0993, 0.3651], ["Al", 0.1722, 0.7671, 0.8619], ["N", 0.9581, 0.3644, 0.8134], ["Al", 0.9286, 0.1445, 0.1497], ["O", 0.5248, 0.2755, 0.0426], ["N", 0.5461, 0.1929, 0.6911], ["Ca", 0.7954, 0.5984, 0.2069], ["Al", 0.8147, 0.6198, 0.6985], ["O", 0.9752, 0.245, 0.0515], ["Al", 0.2292, 0.233, 0.5508], ["N", 0.7251, 0.945, 0.7182], ["Ca", 0.0999, 0.6545, 0.6381], ["N", 0.5056, 0.4178, 0.2935], ["N", 0.2226, 0.0666, 0.5504], ["N", 0.7135, 0.1396, 0.9165], ["Ca", 0.1447, 0.3007, 0.1263], ["O", 0.3654, 0.9884, 0.0753], ["N", 0.1, 0.293, 0.4847], ["Ca", 0.292, 0.57, 0.9994], ["O", 0.5565, 0.3565, 0.5081], ["Ca", 0.6448, 0.5373, 0.956], ["N", 0.2125, 0.6378, 0.1697], ["O", 0.7975, 0.18, 0.6909], ["Ca", 0.4447, 0.8717, 0.928], ["Al", 0.6682, 0.2854, 0.9829], ["O", 0.734, 0.3909, 0.076], ["O", 0.1011, 0.4664, 0.0401], ["O", 0.3659, 0.0372, 0.8435], ["O", 0.0641, 0.5575, 0.4825], ["O", 0.9227, 0.7199, 0.7081], ["Al", 0.7736, 0.0024, 0.858], ["Ca", 0.4712, 0.0197, 0.679], ["O", 0.5732, 0.8333, 0.0692], ["Ca", 0.6227, 0.5021, 0.5961], ["Ca", 0.2011, 0.0718, 0.7506], ["Al", 0.017, 0.2809, 0.3526], ["Al", 0.3705, 0.5573, 0.553], ["Ca", 0.9162, 0.1933, 0.8797], ["Al", 0.6698, 0.2184, 0.7764], ["Al", 0.4072, 0.9578, 0.2145], ["Ca", 0.1474, 0.4132, 0.8223], ["O", 0.3127, 0.7438, 0.9069], ["O", 0.5315, 0.0344, 0.263], ["Ca", 0.8846, 0.4918, 0.4455], ["O", 0.6981, 0.7006, 0.6441], ["Al", 0.3023, 0.0719, 0.972], ["O", 0.2963, 0.2012, 0.0393], ["N", 0.3, 0.4458, 0.4787], ["Al", 0.7497, 0.0634, 0.6092], ["Al", 0.5729, 0.9972, 0.4091], ["O", 0.1316, 0.6237, 0.8282], ["O", 0.3374, 0.3996, 0.8961], ["O", 0.4914, 0.8391, 0.7094], ["O", 0.4999, 0.5904, 0.4671], ["Al", 0.3833, 0.3176, 0.0071], ["Al", 0.4439, 0.4777, 0.1707], ["O", 0.1224, 0.839, 0.2217], ["Al", 0.2632, 0.7533, 0.2589], ["Al", 0.4283, 0.3694, 0.4271], ["N", 0.3943, 0.2142, 0.4531], ["O", 0.3343, 0.3895, 0.1303], ["O", 0.1544, 0.8635, 0.7482], ["Ca", 0.1516, 0.0181, 0.1734], ["Ca", 0.919, 0.4144, 0.0061], ["O", 0.8781, 0.0163, 0.5337], ["Ca", 0.4146, 0.337, 0.7308], ["O", 0.155, 0.0459, 0.9504], ["Al", 0.8157, 0.4241, 0.7799], ["Al", 0.5837, 0.5496, 0.3453], ["N", 0.4027, 0.8088, 0.2321], ["Ca", 0.4604, 0.7705, 0.4208], ["Ca", 0.8177, 0.8196, 0.528], ["Ca", 0.2405, 0.8544, 0.5626], ["O", 0.8702, 0.2954, 0.4015], ["Al", 0.5493, 0.2131, 0.5389], ["O", 0.7793, 0.6846, 0.0401], ["Al", 0.6385, 0.8125, 0.7284], ["Al", 0.0979, 0.5309, 0.1772], ["O", 0.7815, 0.1603, 0.1892], ["Al", 0.1496, 0.4395, 0.4331], ["N", 0.615, 0.6854, 0.2705], ["Al", 0.7096, 0.7977, 0.3173], ["O", 0.3032, 0.0481, 0.2913], ["O", 0.4357, 0.964, 0.4731], ["N", 0.6808, 0.3614, 0.842], ["O", 0.2349, 0.2621, 0.6981], ["Al", 0.0314, 0.9624, 0.9579], ["O", 0.2483, 0.7558, 0.4031], ["O", 0.9864, 0.6454, 0.1568], ["Ca", 0.0584, 0.0295, 0.4503], ["O", 0.8428, 0.7293, 0.3592], ["O", 0.6432, 0.8652, 0.4334], ["O", 0.725, 0.4962, 0.3527], ["N", 0.0766, 0.4185, 0.2848], ["Ca", 0.4239, 0.2123, 0.2271], ["N", 0.6509, 0.1026, 0.486], ["O", 0.4472, 0.5134, 0.6764], ["N", 0.025, 0.1444, 0.274], ["Al", 0.5132, 0.7225, 0.1577], ["O", 0.9652, 0.0108, 0.0853], ["O", 0.9381, 0.0067, 0.8472], ["Al", 0.6871, 0.7855, 0.9841], ["O", 0.6186, 0.7435, 0.8627], ["Ca", 0.711, 0.3301, 0.2682], ["O", 0.0432, 0.8401, 0.5224], ["Ca", 0.8881, 0.8412, 0.1292], ["Ca", 0.4145, 0.6761, 0.7582], ["Ca", 0.9301, 0.299, 0.6062], ["Ca", 0.6715, 0.0241, 0.1101], ["N", 0.8211, 0.48, 0.6309], ["O", 0.8043, 0.5639, 0.8403], ["N", 0.0655, 0.81, 0.9794], ["N", 0.4834, 0.5902, 0.0783]]}, "run_times": ["r²SCAN and HSE06 on the channel's crystal in our DFT code (4 atoms): 11 s on 16 vCPUs (Intel Xeon).", "melt and quench of the insulator on the channel with PET-MAD, 10 runs (305 atoms): 1,135 to 1,772 s each on 16 vCPUs (AMD EPYC, Intel Xeon).", "r²SCAN relaxation of the stack in our DFT code, 10 runs (395 atoms): 508 to 1,589 s each on 16 vCPUs (AMD EPYC, Intel Xeon).", "melt, quench and vibrations of the glass with PET-MAD, on its energy's gradient, 6 runs (121 atoms): 3,616 to 4,024 s each on 4 vCPUs (AMD EPYC).", "r²SCAN relaxation of the glass in our DFT code, 6 runs (121 atoms): 118 to 326 s each on 16 vCPUs (AMD EPYC, Intel Xeon).", "levels of the glass in our DFT code, once with HSE06 and twice with dielectric-dependent PBE0, 6 runs (121 atoms): 220 to 480 s each on 16 vCPUs (AMD EPYC, Intel Xeon)."]}